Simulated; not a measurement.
{"formula": "CsUOBr4", "space_group": "C2/m", "property": "altermagnetism and spin splitting", "method": {"name": "r²SCAN+rVV10", "program": "dft", "known_error": "Its classing of a given order agreed with a second analysis for all 137 antiferromagnets in our tests, so it is as sure as the calculated order and structure."}, "notes": ["The values leave out spin–orbit coupling.", "The remaining notes are on the crystal's structure and ground state.", "A partly filled 5f shell has several states in r²SCAN, and a calculation can end in one that is up to 0.1 eV per atom above the lowest, with another gap and another ranking of the magnetic orders.", "The moments on uranium are the spins alone, without the orbital moment, which opposes the spin and is usually as large or larger. The real moments on uranium, and their order, may be quite different, or they may vanish.", "r²SCAN puts the filled 5f levels of uranium too high and the empty ones too low, so the real gap may be much wider than r²SCAN's, as it was by 1.5 to 2 eV in our tests of three dioxides.", "With spin–orbit coupling a gap in r²SCAN+rVV10 is usually too narrow, so it needn't be nearer the real one than the gap without.", "r²SCAN+rVV10 can choose the wrong magnetic order, or give one to a crystal that really has none."], "caution": "The crystal's structure or ground state is in some doubt; see the notes after the results.", "values": {"is_altermagnet": false, "largest_spin_moment_within_a_sphere_μB": 0.95}, "structure": {"cell": {"a": 13.306, "b": 4.13, "c": 8.635, "beta": 109.97}, "sites": [["Cs", "2a", 0, 0, 0], ["U", "2d", 0, 0.5, 0.5], ["O", "2c", 0, 0, 0.5], ["Br", "4i", 0.3535, 0, 0.6558], ["Br", "4i", 0.3438, 0, 0.1938]], "relaxed_in": "r²SCAN+rVV10", "starting_structure": "a guess, made by putting other elements into another crystal's structure, and relaxing or resizing it with learned potentials"}, "ground_state": {"method": "r²SCAN+rVV10", "program": "dft", "energy_above_hull_meV_per_atom": 0, "magnetic_order": "antiferromagnetic"}, "notes_on_the_results": {"notes": ["In the calculated order, spins are opposed in all of the U–U pairs at 4.13 Å. The real crystal's pattern can be another.", "It isn't an altermagnet, since a translation takes one spin's atoms to the other's, which makes the two spins' bands the same at every k-point. None of the orders that were searched is one.", "The remaining notes are on the crystal's structure and ground state.", "The crystal's strongest bonds, judged by their lengths, formed layers before its relaxation, and now form a three-dimensional network."]}}